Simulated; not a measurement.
{"title": "H₂O breaking the Sn–N back bond of (*N)₂SnF₂, on β-Si₃N₄(0001) with 6.0 NH₂ and 6.0 NH per nm² (after 1 HF)", "sort": "cleavage of a back bond", "process": "chemical etching, by neutral molecules or atoms in a vacuum, with no ions, light or solvent", "equation": "(*N)₂SnF₂ + H₂O(g) → (*N)SnF₂(OH) + *NH", "notation": "A star marks an atom that is bound to the rest of the solid, a dot a dangling bond, and (g) one molecule or atom in the gas.", "surface": "β-Si₃N₄(0001) with 6.0 NH₂ and 6.0 NH per nm². Sn took the place of the reacting Si atom. On the reacting Sn atom, F took the place of NH₂. The surface had already been through (*N)₂(*NH)SnF + HF(g) → (*N)₂SnF₂···*NH₂. Each earlier step gave the lowest such product that a search found, whatever its barrier. The reacting atom also has a dative bond to *NH₂, which the step's equation leaves out.", "molecules": ["H₂O, water"], "series": [{"series": "A molecule breaks one of a surface atom's bonds (the proton's relay: none; the surface: β-Si₃N₄(0001) with 6.0 NH₂ and 6.0 NH per nm²; the site: 1; the bond: to *N (a back bond); the atom's end groups: F₂; the atom's bonds to the solid: 2; the earlier steps: 1 × HF; the reacting element: Sn)", "what_changes": "the etchant", "here": "H₂O"}, {"series": "A molecule breaks one of a surface atom's bonds (the etchant: H₂O; the proton's relay: none; the surface: β-Si₃N₄(0001) with 6.0 NH₂ and 6.0 NH per nm²; the site: 1; the bond: to *N (a back bond); the atom's end groups: F₂; the atom's bonds to the solid: 2; the earlier steps: 1 × HF)", "what_changes": "the reacting element", "here": "Sn"}, {"series": "A molecule breaks one of a surface atom's bonds (the etchant: H₂O; the proton's relay: none; the surface: β-Si₃N₄(0001) with 6.0 NH₂ and 6.0 NH per nm²; the site: 1; the atom's end groups at first: F; the reacting element: Sn; the kind of bond: one to the solid; the earlier steps' gas: HF)", "what_changes": "the number of earlier steps on that atom", "here": "1, (*N)₂SnF₂, bond to *N (a back bond)"}], "method": {"slab": "The slab was cut from the bulk crystal, with five atomic planes. Its lowest layers are held at the bulk's places, and their cut bonds are capped with H. Its top was annealed with the learned potential PET-MAD-S 1.6, and r²SCAN+rVV10 then chose among several forms. For this record DFT relaxed all but the 60 held atoms of the slab's 159 (SnSi₄₄N₆₈H₄₄F₂), in a periodic cell of 13.16 by 13.16 Å at 120° (1.50 nm²) that is 25 Å high. The cell's sides and the held atoms' places were set beforehand, with our DFT code, another plane-wave PAW code.", "dft": "Plane-wave PAW DFT in VASP 6.6.1, with a cutoff of 500 eV, the Γ point alone, Gaussian smearing of 0.01 eV and a dipole correction. Each gas is one molecule in a box, at the same cutoff. The PAW datasets are VASP's F_GW_new, H_GW, N_GW_new, O_GW_new, Si and Sn_d, whose projectors are applied in real space on slabs. Structures were converged on r²SCAN+rVV10's own forces, to 0.03 eV/Å unless a doubt says otherwise, by our optimiser, in which a learned potential only chooses the next point. Each energy is then a single point from a fresh start, with its total moment held at a whole number. Where a closed shell on a slab had orbitals that polarise easily, or a narrow gap, a start with opposed moments was tried too, and a triplet if that won, if the gap was narrow or, in r²SCAN+rVV10, if one atom had filled and empty levels close together. A molecule with a small gap was tried at other total moments. Other methods began from r²SCAN+rVV10's moments, and on a slab kept an open shell's total. The lowest state is given, and that search can miss a lower one. The values in HSE06-D3(BJ), rev-vdW-DF2 and RPBE are such single points on r²SCAN+rVV10's structures, and not those methods' own minima or saddles. RPBE has no dispersion term, so can put a state that dispersion binds, as it does a large adsorbed molecule, far too high. Short launches in RPBE start each run, seed its spins, and print the charges of r²SCAN+rVV10's orbitals, which they then hold still. Their energies and forces, of which VASP can warn, aren't used. HSE06's exact exchange is on VASP's coarser grid (PRECFOCK = Fast), which by an estimate puts about 1% of such cases off by 0.02 to 0.05 eV, or over 10% of a small value.", "search": "Paths were searched with the potential PET-MAD (PET-MAD-S 1.6, learned from r²SCAN without spin), with D3(BJ) added. From 2 choices of reacting atoms it relaxed 179 poses with the bonds half made, tried to climb from 11 of them to saddles, and drove the bonds from 42 other starts, and found 31 paths, repeats included. One of the lowest paths was then tried in DFT. Each saddle has a negative curvature in DFT, and was followed down on both sides. A lower path, or another reaction altogether, may exist. Any barrier between the gas and the path's start wasn't searched for in DFT. Beside those counts, a second search from 23 new starts, with another learned potential, offered DFT no further path. The lowest product was also sought by a second search, from new starts. Adsorbed forms were then sought again, by 114 relaxations on PET-MAD, this time also keeping those in which a proton passes to a base. DFT relaxed none of the new forms.", "zero_point_terms": "They are harmonic, from the vibrations of 13 atoms at and around the reacting bonds, with all the others held. DFT's are from central differences of 0.03 Å, which soften the turning of an X–H, so that a free H₂'s or HF's reads up to about 200i cm⁻¹. "}, "known_errors": ["Where 17 saddles from the same search were set against experiments, mostly for small molecules on silicon and metals, r²SCAN+rVV10's energy from the gas was off by 0.38 eV on average (70% of their mean size), and too low in 16. Against seven measured activation energies of eliminations from silanes, halodisilanes and germanes in the gas, r²SCAN+rVV10 with zero-point terms was off by 0.18 eV on average (8%), and missed our mark on the changes between like reactions (0.28 eV off, or about 100% of their mean size). On those molecules ωB97M-V (7%) and CCSD(T) (5%) met our marks. The highest step of one atom's removal didn't predict the measured activation energies of eight whole etches of Si and SiO₂, and missed our mark. Three of those, all by halogens or their atoms, had a stage for which no path to a stable product was found, and the other five were off by 0.8 eV on average (about 80%). These checks, and any counts of repeated searches, are from calculations in our DFT code, another code. The quickest 26 of 28 steps that were searched afresh in both codes had the same sort of outcome, though in one a search found only a part of the path. Their r²SCAN+rVV10 barriers and other energies differed by a mean 0.018 eV (under 2%), and by at most 0.05 eV but for two reaction energies (0.13 and 0.28 eV), whose searches probably found different products. The other 2 weren't compared.", "In a random 44 steps with a whole barrier, a harder search from another seed moved that by a mean 0.04 eV (3%), and lowered no highest saddle by over 0.05 eV, but in two it found only a barrier 0.3 or 0.5 eV (5 or 48%) higher. Of eight with a partial or stray path, it lowered one by 1.05 eV (75% of those barriers' mean). Of 11 with no barrier, it gave a saddle in one. ", "Energies are electronic ones, extrapolated to no smearing, with no zero-point, thermal or entropy terms and no spin–orbit coupling. They hold for this slab and coverage, and the slab's size wasn't varied for this case.", "A lower adsorbed form may still lie nearby. ", "A surface that earlier steps prepared may not be in its lowest form. "], "doubts": ["The crystal's own narrow channels run straight through the slab, to its held back.", "Some of these results are doubtful; see the notes after them."], "reacting_bonds": {"mechanism_searched": "The reacting Sn atom gains OH, and the N atom from which it parts gains H.", "site_and_mechanism": "directly", "bonds_to_form": ["Sn85–O160", "N79–H161"], "bonds_to_break": ["O160–H161", "Sn85–N79"]}, "outcome": "Two saddles were found on the path.", "values": [{"quantity": "barrier", "definition": "The energy of saddle 1 less that of the adsorbed complex. It's the path's largest rise from a minimum to a later saddle. The path itself starts 0.40 eV above the latter, and no barrier between those two was calculated.", "eV": {"r²SCAN+rVV10": 1.18, "HSE06-D3(BJ)": 1.29, "rev-vdW-DF2": 1.2, "RPBE": 1.66}, "agreement": "The slab's 3 methods with dispersion span 0.11 eV, or 9% of r²SCAN+rVV10's value.", "zero_point_term_to_add_eV": {"r²SCAN+rVV10": -0.07}}, {"quantity": "saddle's energy from the gas", "definition": "The energy of saddle 1 less that of the reactants apart. It's negative where the saddle lies below the gas's level.", "eV": {"r²SCAN+rVV10": 0.51, "HSE06-D3(BJ)": 0.69, "rev-vdW-DF2": 0.62, "RPBE": 1.44}, "agreement": "The slab's 3 methods with dispersion agree on the sign, and span 0.18 eV, or 35% of r²SCAN+rVV10's value. RPBE, without dispersion, has the same sign as r²SCAN+rVV10.", "zero_point_term_to_add_eV": {"r²SCAN+rVV10": 0.02}}, {"quantity": "reverse barrier", "definition": "The energy of saddle 1 less that of the path's end. It's the largest such rise on the way back from the path's end.", "eV": {"r²SCAN+rVV10": 0.95, "HSE06-D3(BJ)": 0.98, "rev-vdW-DF2": 0.98, "RPBE": 1.36}, "agreement": "The slab's 3 methods with dispersion span 0.03 eV, or 3% of r²SCAN+rVV10's value.", "zero_point_term_to_add_eV": {"r²SCAN+rVV10": -0.08}}, {"quantity": "adsorption energy", "definition": "The energy of the adsorbed complex less that of the reactants apart. It's negative where the gas binds, before it reacts. Only places near the reacting sites were searched.", "eV": {"r²SCAN+rVV10": -0.68, "HSE06-D3(BJ)": -0.6, "rev-vdW-DF2": -0.58, "RPBE": -0.22}, "agreement": "The slab's 3 methods with dispersion agree on the sign, and span 0.10 eV, or 15% of r²SCAN+rVV10's value. RPBE, without dispersion, has the same sign as r²SCAN+rVV10.", "zero_point_term_to_add_eV": {"r²SCAN+rVV10": 0.09}}, {"quantity": "reaction energy", "definition": "The energy of the path's end less that of the reactants apart. It's negative where the step releases energy. The product is the minimum in which this path ends, and may not be the lowest.", "eV": {"r²SCAN+rVV10": -0.44, "HSE06-D3(BJ)": -0.28, "rev-vdW-DF2": -0.36, "RPBE": 0.08}, "agreement": "The slab's 3 methods with dispersion agree on the sign, and span 0.16 eV, or 36% of r²SCAN+rVV10's value. RPBE, without dispersion, has the opposite sign to r²SCAN+rVV10.", "zero_point_term_to_add_eV": {"r²SCAN+rVV10": 0.1}}, {"quantity": "reaction energy to the lowest product found", "definition": "The same equation's energy, to the lowest product of a separate search over sites and conformers, which a learned potential proposed and DFT relaxed. No path to that product was calculated. This case's series take this value. Its route or site: directly. In it N79 is bonded to H161, Si43 and Si67; Sn85 is bonded to F158, F157, O160, N94, N148 and N99; O160 is bonded to H162 and Sn85; H161 is bonded to N79. The lowest product also has Sn85–N148 formed, which its energy includes.", "eV": {"r²SCAN+rVV10": -0.73, "HSE06-D3(BJ)": -0.57, "rev-vdW-DF2": -0.64, "RPBE": -0.41}, "agreement": "The slab's 3 methods with dispersion agree on the sign, and span 0.16 eV, or 22% of r²SCAN+rVV10's value. RPBE, without dispersion, has the same sign as r²SCAN+rVV10."}], "rate_constants": {"about": "log₁₀ of rates in s⁻¹ over one saddle at one site, by harmonic transition-state theory. Each takes its method's energies, and r²SCAN+rVV10's quantum vibrations of the atoms that the zero-point terms cover, with those under 50 cm⁻¹ raised to that. The spread is that of the methods with dispersion. It isn't the whole error, since tunnelling, other paths, anharmonic motion and the other atoms' entropy are left out. None is given where a barrier is too low for the theory, or from a molecule that the method binds by under 3kT. They haven't been checked against measurements, and aren't rates of growth or etching.", "tables": [{"of": "From the gas over saddle 1. It's for a free site and an ideal gas at 1 Torr, and holds while adsorbed molecules mostly desorb again. None is given where they would mostly fill the site.", "rates": [{"celsius": 25, "log10_per_second": {"r²SCAN+rVV10": null, "HSE06-D3(BJ)": -10.0, "rev-vdW-DF2": -8.8, "RPBE": -22.6}}, {"celsius": 250, "log10_per_second": {"r²SCAN+rVV10": -3.3, "HSE06-D3(BJ)": -5.1, "rev-vdW-DF2": -4.5, "RPBE": -12.3}, "spread_in_decades": 1.8}, {"celsius": 600, "log10_per_second": {"r²SCAN+rVV10": -1.4, "HSE06-D3(BJ)": -2.4, "rev-vdW-DF2": -2.0, "RPBE": -6.7}, "spread_in_decades": 1.0}]}, {"of": "From the adsorbed complex over saddle 1. The molecule can desorb instead, so this doesn't rank gases by how readily they react.", "rates": [{"celsius": 25, "log10_per_second": {"r²SCAN+rVV10": -7.1, "HSE06-D3(BJ)": -8.9, "rev-vdW-DF2": -7.4, "RPBE": -15.1}, "spread_in_decades": 1.8}, {"celsius": 250, "log10_per_second": {"r²SCAN+rVV10": 0.8, "HSE06-D3(BJ)": -0.2, "rev-vdW-DF2": 0.7, "RPBE": null}, "spread_in_decades": 1.0}, {"celsius": 600, "log10_per_second": {"r²SCAN+rVV10": 5.0, "HSE06-D3(BJ)": 4.4, "rev-vdW-DF2": 4.9, "RPBE": null}, "spread_in_decades": 0.6}]}, {"of": "Backwards from the path's end over saddle 1.", "rates": [{"celsius": 25, "log10_per_second": {"r²SCAN+rVV10": -2.3, "HSE06-D3(BJ)": -2.8, "rev-vdW-DF2": -2.8, "RPBE": -9.2}, "spread_in_decades": 0.5}, {"celsius": 250, "log10_per_second": {"r²SCAN+rVV10": 4.0, "HSE06-D3(BJ)": 3.7, "rev-vdW-DF2": 3.7, "RPBE": 0.1}, "spread_in_decades": 0.3}, {"celsius": 600, "log10_per_second": {"r²SCAN+rVV10": 7.4, "HSE06-D3(BJ)": 7.2, "rev-vdW-DF2": 7.2, "RPBE": 5.0}, "spread_in_decades": 0.2}]}]}, "states": {"about": "All of these are r²SCAN+rVV10's, unless a key names another method. An atom's number is its place in the cell, and a bonded neighbour is any atom within about 1.3 times the sum of the covalent radii, which at a saddle can be a mere contact. Energies count from the surface before the step, with any arriving gas far away. An imaginary wavenumber is from DFT's curvature along a direction that the optimiser's model gave, so its size is roughly a lower limit. Stiff vibrations are the harmonic ones above 1300 cm⁻¹, of the atoms around the reacting bonds alone. A slab's gap and edges are those of the whole thin slab at its k-points, surface states and underside included, so they aren't the material's own. Where a molecule has no bound empty level, its LUMO is a state of its box. The dipole is the whole cell's, and is positive where its positive end is on top. Bader's charges are from VASP's smooth valence density, in basins that critic2 found, and in tests lay up to 0.23 e from those of our DFT code (about 6% of Si's, and 10% of H's). ", "in_order": [{"state": "the surface before the step", "is": "a minimum", "lengths_Å": {"Sn85–N79": 2.05}, "stiff_vibrations_per_cm": [1639, 3070, 3133], "bonded_neighbours_Å": {"N79": "Si67 1.70, Si43 1.71, Sn85 2.05", "Sn85": "F157 1.99, F158 2.00, N79 2.05, N94 2.06, N99 2.15"}, "bader_charges_e": {"N79": -2.1, "Sn85": 2.41}, "gap_eV": {"r²SCAN+rVV10": 3.7, "HSE06-D3(BJ)": 4.42}, "band_edges_from_the_vacuum_eV": {"r²SCAN+rVV10": {"highest_filled": -4.71, "lowest_empty": -1.01}, "HSE06-D3(BJ)": {"highest_filled": -5.31, "lowest_empty": -0.89}}, "dipole_e_Å": 0.36}, {"state": "the arriving gas", "is": "a molecule of H₂O", "lengths_Å": {"O160–H161": 0.96}, "stiff_vibrations_per_cm": [1629, 3778, 3882], "bonded_neighbours_Å": {"O160": "H161 0.96, H162 0.96", "H161": "O160 0.96"}, "bader_charges_e": {"O160": -1.25, "H161": 0.62}, "homo_lumo_gap_eV": {"r²SCAN+rVV10": 7.19, "HSE06-D3(BJ)": 7.95}}, {"state": "the adsorbed complex", "is": "a minimum off the path, the lowest that was found with the gas whole, which may lie at another site", "energy_eV": -0.68, "lengths_Å": {"O160–H161": 0.97, "H161–F158": 1.88, "H162–F157": 2.17}, "stiff_vibrations_per_cm": [1640, 1670, 2974, 3122, 3597, 3780], "bonded_neighbours_Å": {"F157": "Sn85 2.01", "F158": "Sn85 2.02", "O160": "H162 0.97, H161 0.97", "H161": "O160 0.97", "H162": "O160 0.97"}, "bader_charges_e": {"F157": -0.76, "F158": -0.77, "O160": -1.31, "H161": 0.66, "H162": 0.64, "sum over the atoms from the gas": 0.0}, "gap_eV": {"r²SCAN+rVV10": 3.53, "HSE06-D3(BJ)": 4.38}, "dipole_e_Å": 0.16}, {"state": "the path's start", "is": "a minimum", "energy_eV": -0.27, "lengths_Å": {"Sn85–O160": 2.2, "N79–H161": 3.15, "O160–H161": 0.98, "Sn85–N79": 2.16}}, {"state": "saddle 1", "is": "a saddle", "energy_eV": 0.51, "lengths_Å": {"Sn85–O160": 2.1, "N79–H161": 1.36, "O160–H161": 1.24, "Sn85–N79": 2.34}, "angles_deg": {"H161–O160–Sn85": 77, "N79–Sn85–O160": 68, "O160–H161–N79": 146, "Sn85–N79–H161": 66}, "imaginary_wavenumber_per_cm": 1233, "stiff_vibrations_per_cm": [1570, 1627, 1663, 3076, 3264, 3299], "bonded_neighbours_Å": {"N79": "H161 1.36, Si67 1.74, Si43 1.75, Sn85 2.34", "Sn85": "F158 1.98, F157 1.98, N94 2.01, N99 2.16, N79 2.34, O160 2.10, H161 2.18", "O160": "H162 0.99, H161 1.24, Sn85 2.10", "H161": "O160 1.24, N79 1.36, Sn85 2.18"}, "bader_charges_e": {"N79": -2.08, "Sn85": 2.48, "O160": -1.29, "H161": 0.53, "sum over the atoms from the gas": -0.11}, "gap_eV": {"r²SCAN+rVV10": 4.04, "HSE06-D3(BJ)": 4.6}, "dipole_e_Å": 0.17}, {"state": "intermediate 1", "is": "a minimum", "energy_eV": -0.38, "lengths_Å": {"Sn85–O160": 1.99, "N79–H161": 1.03, "O160–H161": 2.78, "Sn85–N79": 2.57}}, {"state": "saddle 2", "is": "a saddle", "energy_eV": -0.13, "lengths_Å": {"Sn85–O160": 1.96, "N79–H161": 1.01, "O160–H161": 2.87, "Sn85–N79": 3.35}, "angles_deg": {"H161–O160–Sn85": 56, "N79–Sn85–O160": 82, "O160–H161–N79": 134, "Sn85–N79–H161": 17}, "imaginary_wavenumber_per_cm": 397, "stiff_vibrations_per_cm": [1624, 2980, 3221, 3318, 3611], "bonded_neighbours_Å": {"N79": "H161 1.01, Si43 1.70, Si67 1.70", "Sn85": "F158 1.94, F157 1.98, O160 1.96, N94 2.04, N99 2.34", "O160": "H162 0.98, Sn85 1.96", "H161": "N79 1.01"}, "bader_charges_e": {"N79": -1.99, "Sn85": 2.42, "O160": -1.26, "H161": 0.42, "sum over the atoms from the gas": -0.2}, "gap_eV": {"r²SCAN+rVV10": 3.44, "HSE06-D3(BJ)": 4.36}, "dipole_e_Å": -0.08}, {"state": "the path's end", "is": "a minimum", "energy_eV": -0.44, "lengths_Å": {"Sn85–O160": 1.97, "N79–H161": 1.02, "O160–H161": 3.72, "Sn85–N79": 2.95}, "stiff_vibrations_per_cm": [1626, 2882, 3193, 3340, 3466], "bonded_neighbours_Å": {"N79": "H161 1.02, Si43 1.73, Si67 1.73", "Sn85": "F158 1.96, F157 2.00, O160 1.97, N94 2.06, N99 2.20", "O160": "H162 0.98, Sn85 1.97", "H161": "N79 1.02"}, "bader_charges_e": {"N79": -2.02, "Sn85": 2.46, "O160": -1.27, "H161": 0.45, "sum over the atoms from the gas": -0.19}, "gap_eV": {"r²SCAN+rVV10": 3.88, "HSE06-D3(BJ)": 4.7}, "dipole_e_Å": -0.09}]}, "structures": {"about": "Positions in Å of the reacting groups and the atoms that hold them, with the vacuum along +z. The minima and saddles are r²SCAN+rVV10's. The slab is periodic in its plane, so two bonded atoms may be printed a cell apart.", "the path's start": "Si43 1.51 2.17 10.16; Si67 2.67 -0.22 11.55; N79 1.88 1.29 11.60; Sn85 1.53 2.05 13.59; N94 2.25 3.91 13.23; N99 -0.47 2.60 13.07; F157 2.98 1.03 14.48; F158 0.93 2.56 15.43; O160 0.44 0.21 14.11; H161 -0.25 -0.07 13.48; H162 1.23 -0.39 13.79", "saddle 1": "Si43 1.49 2.17 10.15; Si67 2.71 -0.25 11.54; N79 1.79 1.22 11.60; Sn85 1.48 2.13 13.74; N94 2.24 3.94 13.30; N99 -0.49 2.72 13.09; F157 2.93 1.07 14.59; F158 0.75 2.47 15.55; O160 0.32 0.40 13.42; H161 0.77 0.65 12.30; H162 0.96 -0.33 13.59", "saddle 2": "Si43 1.50 2.22 10.09; Si67 2.69 -0.24 11.54; N79 1.92 1.27 11.43; Sn85 1.47 2.39 14.56; N94 2.18 3.90 13.39; N99 -0.39 2.58 13.16; F157 3.24 2.02 15.37; F158 0.62 3.17 16.12; O160 0.81 0.56 14.83; H161 1.50 1.65 12.27; H162 1.25 -0.04 14.18", "the path's end": "Si43 1.50 2.21 10.11; Si67 2.69 -0.23 11.55; N79 2.01 1.35 11.52; Sn85 1.38 2.21 14.27; N94 2.18 3.85 13.33; N99 -0.48 2.61 13.17; F157 3.12 1.51 14.94; F158 0.78 3.04 15.94; O160 0.57 0.45 14.68; H161 2.63 2.00 12.01; H162 1.08 -0.19 14.15"}, "notes_on_the_results": {"doubts": ["The path's start lies 0.40 eV above the adsorbed complex. No path up to it was converged, so a higher saddle may lie there."]}, "run_times": ["r²SCAN+rVV10 relaxation in VASP, with the learned potential PET-MAD choosing the steps (157 atoms): 1,111 s on 16 vCPUs (AMD EPYC).", "r²SCAN+rVV10 single point in VASP, after a rough start in RPBE, 18 runs (157 to 162 atoms): 232 to 1,147 s each on 32 vCPUs (AMD EPYC, Intel Xeon).", "search for the lowest product with the learned potential PET-MAD and D3(BJ), 4 runs (159 to 162 atoms): 468 to 994 s each on 16 vCPUs (AMD EPYC).", "r²SCAN+rVV10 relaxation in VASP, with the learned potential PET-MAD choosing the steps, 12 runs (157 to 162 atoms): 321 to 1,263 s each on 32 vCPUs (AMD EPYC, Intel Xeon).", "r²SCAN+rVV10 relaxation of a molecule in VASP, with the learned potential PET-MAD choosing the steps, 2 runs (2 to 3 atoms): 79 to 112 s each on 8 vCPUs (AMD EPYC).", "r²SCAN+rVV10 single point of a molecule in VASP, after a rough start in RPBE, 2 runs (2 to 3 atoms): 91 to 94 s each on 8 vCPUs (AMD EPYC).", "relaxations with the learned potential PET-MAD and D3(BJ) (159 atoms): 809 s on 8 vCPUs (AMD EPYC).", "search for the step's paths with the learned potential PET-MAD and D3(BJ) (162 atoms): 11,518 s on 16 vCPUs (AMD EPYC).", "starts for a second search with the learned potential PET-MAD and D3(BJ) (162 atoms): 536 s on 8 vCPUs (AMD EPYC).", "searches for saddles and their ends with a learned potential, and not DFT (162 atoms): 81 s on one shared H100.", "r²SCAN+rVV10 search for saddles and their ends in VASP, with the learned potential PET-MAD choosing the steps (162 atoms): 4,260 s on 32 vCPUs (AMD EPYC).", "first guesses at the step's saddles with the learned potential PET-MAD and D3(BJ) (162 atoms): 615 s on 16 vCPUs (AMD EPYC).", "relaxations with a learned potential, and not DFT (162 atoms): 41 s on one shared H100.", "checks of the proposed structures with the learned potential PET-MAD and D3(BJ) (162 atoms): 31 s on 8 vCPUs (AMD EPYC).", "rev-vdW-DF2 single point in VASP, after a rough start in RPBE, 6 runs (159 to 162 atoms): 252 to 330 s each on 16 vCPUs (AMD EPYC, Intel Xeon).", "RPBE single point in VASP, after a rough start in RPBE, 6 runs (159 to 162 atoms): 233 to 288 s each on 16 vCPUs (AMD EPYC, Intel Xeon).", "HSE06-D3(BJ) single point in VASP, after a rough start in RPBE, 6 runs (159 to 162 atoms): 516 to 873 s each on 32 vCPUs (AMD EPYC, Intel Xeon).", "rev-vdW-DF2 single point of a molecule in VASP, after a rough start in RPBE (3 atoms): 38 s on 8 vCPUs (Intel Xeon).", "RPBE single point of a molecule in VASP, after a rough start in RPBE (3 atoms): 19 s on 8 vCPUs (Intel Xeon).", "HSE06-D3(BJ) single point of a molecule in VASP, after a rough start in RPBE (3 atoms): 25 s on 8 vCPUs (Intel Xeon).", "r²SCAN+rVV10 force constants by finite differences in VASP, 5 runs (159 to 162 atoms): 5,674 to 10,602 s each on 32 vCPUs (AMD EPYC, Intel Xeon).", "r²SCAN+rVV10 force constants by finite differences in VASP (3 atoms): 425 s on 8 vCPUs (Intel Xeon).", "search for adsorbed complexes with the learned potential PET-MAD and D3(BJ) (162 atoms): 985 s on 16 vCPUs (Intel Xeon)."]}